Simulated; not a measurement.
{"formula": "Rh2CrGa", "space_group": "Fm-3m", "property": "magnetic ground state among collinear orders", "method": {"name": "r²SCAN", "program": "dft", "known_error": "On metals of V to Ni other than oxides and halides in our tests, it told rightly whether a magnet has a net moment or is an antiferromagnet in 82 of 96, made strong magnets' net moments 14% too large on average, and gave moments to 13 of 22 that have no magnetic order. Its competing phases and elements may have used any of our builds. Put on one zero, their energies agreed within 0.13 meV per atom in nine of ten, but about one magnetic run in fifty ended in another state."}, "notes": ["The moments are spins alone, and a site's is that within a sphere whose radius is about 0.4 of its atom's shortest bond.", "Plain r²SCAN's moments in the antiferromagnetic metals that we tested were about right where the measured ones are large, but 1 to 2 μB too high where those are about 2 μB or less. Plain r²SCAN also gives moments, small or large, to many metals that have no magnetic order."], "caution": "Some of these results are doubtful; see the notes after them.", "structure": {"cell": {"a": 6.018}, "sites": [["Rh", "8c", 0.25, 0.25, 0.25], ["Cr", "4a", 0, 0, 0], ["Ga", "4b", 0.5, 0.5, 0.5]], "relaxed_in": "r²SCAN", "starting_structure": "a calculated one from the Open Quantum Materials Database"}, "values": {"magnetic_order": "antiferromagnetic", "kind_of_order_is_decided_in_this_method": true, "net_moment_μB_per_formula_unit": 0.0, "site_moments_μB": {"Rh": [0.04, -0.04], "Cr": [2.93, -2.93]}, "list_of_orders": [{"order": "the ground state's order (spins opposed in half of the Cr–Cr pairs at 4.25 Å and all at 6.01 Å)", "energy_meV_per_magnetic_atom": -24}, {"order": "spins opposed in 2/3 of the Cr–Cr pairs at 4.25 Å and 1/3 at 6.01 Å", "energy_meV_per_magnetic_atom": -7.5}, {"order": "parallel spins", "energy_meV_per_magnetic_atom": 0}, {"order": "spins opposed in 2/3 of the Cr–Cr pairs at 4.25 Å and none at 6.01 Å", "energy_meV_per_magnetic_atom": 13.3}]}, "ground_state": {"method": "r²SCAN", "program": "dft", "energy_above_hull_meV_per_atom": 0}, "notes_on_the_results": {"notes": ["By their coarse meshes of k-points, the list's energies can be several meV off.", "Spins are opposed in half of the Cr–Cr pairs at 4.26 Å and in all at 6.02 Å. The spins form alternating (111) layers, 3.5 Å apart.", "This is the lowest state found from five collinear starts. The list's distances and energies, per Cr, are from rougher runs with fewer k-points, on the structure relaxed from parallel spins. With the two compared states relaxed and with the full k-points, this state lies 24 meV per Cr below parallel spins. The list leaves out the state without moments, which lies at +1600."]}}